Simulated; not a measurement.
{"formula": "CdSiP2", "space_group": "I-42d", "property": "an insulator's quasiparticle gap, as photoemission measures it", "method": {"name": "a repeat of G₀W₀, starting from the crystal as relaxed in r²SCAN", "program": "VASP 6.6.1", "settings": {"start": "r²SCAN"}, "as_run": ["G₀W₀ was repeated only on a coarser k-mesh and with the smaller bases, with no estimate of the repeat's own error. The corrections for finer meshes and for the largest basis are our DFT code's in both results, and are unchecked."], "by_quantity": ["band gap, least direct gap: G₀W₀ from r²SCAN"], "the_first_calculation_in_general": "One step of many-body perturbation theory corrects a starting functional's band edges for screened exchange and correlation. Excitons, phonons and spin–orbit coupling, which usually lower absorption edges, are left out. Started from r²SCAN it averaged 0.1 eV above 24 simple solids' measured gaps, and started from HSE06 0.3, scattering by 0.2. From r²SCAN, shallow filled d levels left gaps too narrow, by 1.4 eV in CuCl and 0.5 in ZnO, probably partly because our basis is incomplete. Our DFT code calculates the quasiparticle levels. Our own scripts extrapolate them in plane waves and k-points, interpolate the corrections onto the crystal's denser bands, and for heavy atoms may estimate spin–orbit coupling from its effect in r²SCAN."}, "notes": ["VASP repeated G₀W₀ from r²SCAN on the ground state's structure, with its own PAW files, on 16 k-points. VASP also repeated the runs that extrapolate the basis, up to a cutoff of 165 eV in the screening, on a coarse mesh. The corrections for finer meshes and higher cutoffs are our DFT code's."], "caution": "Some of these results are doubtful; see the notes after them.", "structure": {"cell": {"a": 5.696, "c": 10.476}, "sites": [["Cd", "4a", 0, 0, 0], ["Si", "4b", 0, 0, 0.5], ["P", "8d", 0.2963, 0.25, 0.125]], "relaxed_in": "r²SCAN", "starting_structure": "a calculated one from the Open Quantum Materials Database"}, "values": {"band_gap_by_G₀W₀_from_r²SCAN_in_eV": 2.17, "least_direct_gap_by_G₀W₀_from_r²SCAN_in_eV": 2.17, "excess_of_the_least_direct_gap_over_the_band_gap_by_G₀W₀_from_r²SCAN_in_eV": 0}, "notes_on_the_results": {"notes": ["Band gap by G₀W₀: 2.17 eV with VASP's runs in place of those of our DFT code, against 2.12 from our DFT code alone.", "G₀W₀ was repeated only on a coarser k-mesh and with the smaller bases, with no estimate of the repeat's own error. The corrections for finer meshes and for the largest basis are our DFT code's in both results, and are unchecked."]}, "run_times": {"this_calculation": ["VASP, G₀W₀@r²SCAN quasiparticle energies with their ground state, 4 runs (8 atoms): from 2.8 min (4 k-points, 448 bands, 105 eV screening cutoff) to 5.5 min (16 k-points, 416 bands, 100 eV screening cutoff) on 16 vCPUs (AMD EPYC), summing to 15 min."]}}